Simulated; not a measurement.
{"formula": "Pb3Bi2S6", "space_group": "Cmcm", "property": "the elastic constants, and the bulk, shear and Young's moduli", "method": {"name": "small strains, starting from the crystal as relaxed in LDA", "program": "our DFT code", "run_in": "LDA", "as_run": ["Our DFT code strained the relaxed crystal, in LDA."], "by_quantity": ["elastic constant C₁₁, elastic constant C₁₂, elastic constant C₁₃, elastic constant C₃₃, elastic constant C₄₄, elastic constant C₆₆: LDA; from a calculation that gave no moduli"], "in_general": "The cell is strained slightly along each independent direction, its atoms are relaxed, and the elastic constants are read from the stresses, in the ground state's own method and magnetic order. The moduli are Hill's means for a dense polycrystal at 0 K. They say how a perfect crystal gives at first, and nothing of when it yields or breaks. Our DFT code, VASP or ABINIT gives the forces and stresses, and our own scripts fit the constants to them. Outside our DFT code they also relax the atoms, and they correct VASP's stress for its cutoff.", "caveats": ["The real crystal has Pb and Bi mixed almost equally on two sites. This is an ordered model of it, with Bi on the one that it seems to prefer."]}, "notes": ["Our DFT code strained the relaxed crystal, in LDA."], "caution": "Some of these results are doubtful; see the notes after them.", "values": {"bulk_modulus_in_GPa": null, "shear_modulus_in_GPa": null, "Young's_modulus_in_GPa": null}, "structure": {"cell": {"a": 4.027, "b": 13.216, "c": 20.347}, "sites": [["Pb", "4c", 0, 0.1749, 0.25], ["Bi", "8f", 0, 0.0847, 0.6339], ["Pb", "8f", 0, 0.3571, 0.5455], ["S", "4a", 0, 0, 0], ["S", "4c", 0, 0.8234, 0.25], ["S", "8f", 0, 0.2751, 0.1018], ["S", "8f", 0, 0.449, 0.666]], "relaxed_in": "LDA", "starting_structure": "a guess, made by exchanging Pb and Bi on two sites of an entry of the Crystallography Open Database"}, "notes_on_the_results": {"notes": ["Elastic constants in GPa (atoms relaxed under strains of about 1%, x along a and y in the plane of a and b): C₁₁ = 106, C₁₂ = 48.9, C₁₃ = 38.9, C₂₂ = 79.2, C₂₃ = 43.9, C₃₃ = 102, C₄₄ = −0.8, C₅₅ = 22.9, C₆₆ = 43.8.", "The crystal is mechanically unstable, and has no moduli: the strain ε₄ lowers its energy. That strain's stiffness is so near zero that a small error could reverse this."], "on_the_method": {"caveats": ["The crystal is mechanically unstable, and has no moduli: the strain ε₄ lowers its energy. That strain's stiffness is so near zero that a small error could reverse this."]}}, "run_times": {"this_calculation": ["Our DFT code, LDA relaxation in a fixed cell for the elastic constants, 7 runs (22 atoms, 120 k-points): from 28 s (3 steps) to 86 s (7 steps) on 16 vCPUs, summing to 7.1 min.", "Our DFT code, LDA single point for the elastic constants (22 atoms, 120 k-points): 20 s on 4 vCPUs (AMD EPYC).", "Together these used 1.9 vCPU-hours."]}}